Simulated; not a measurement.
{"formula": "CrNi3Rh4", "space_group": "Pmma", "property": "relaxed structure and formation energy", "method": {"name": "r²SCAN", "program": "dft", "known_error": "On magnetic metals in our tests, it missed measured formation enthalpies by 0.08 eV per atom and volumes by 2% on average. Its competing phases and elements may have used any of our builds. Put on one zero, their energies agreed within 0.13 meV per atom in nine of ten, but about one magnetic run in fifty ended in another state."}, "notes": ["A learned potential took the relaxation's first steps, and DFT finished it. No distortion of lower symmetry was looked for, except any that an order of spins or orbitals brings, so the crystal may be unstable against one.", "The hull is built from a list of measured and predicted phases of these elements, in the same method. Most of those were relaxed by a learned potential and then loosely by DFT, which in a few left the potential's cell as it was.", "In our tests the cohesive energies of 22 transition metals missed by 0.4 eV per atom on average, and a compound carries its elements' errors in proportion.", "The states at the Fermi level are averaged over about 0.1 eV.", "A label such as Ni1 counts that element's sites, in the structure's order.", "The formation energy is relative to antiferromagnetic bcc Cr, ferromagnetic fcc Ni and fcc Rh.", "Our list of phases has no other structure of this formula, so none was compared.", "r²SCAN puts the magnetic metals Cr, Fe and Co too low in energy beside many of their compounds, so one that has been made can seem unstable, most of all where that element is among its competing phases. In our tests, the formation energies of CoSb, Co₂P, Zr₂Co, HfCo₂, FeGe, FeSi and Cr₃Si lay about 0.1 to 0.2 eV per atom above measured ones, but those of Pt's alloys with Cr or Fe (CrPt₃, FePt, FePt₃ and Fe₃Pt) lay about as far below.", "The calculation leaves out spin–orbit coupling, which is strong on Rh, and can change or remove the moments, and with them the order and any gap.", "r²SCAN can give a metal moments that are too large, or that the real one lacks, and can choose the wrong order."], "values": {"formation_energy_eV_per_atom": -0.016, "energy_above_hull_meV_per_atom": 62, "cohesive_energy_eV_per_atom": 4.92, "band_gap_eV": 0.0, "states_at_fermi_level_per_eV_per_atom": 1.18, "unenhanced_sommerfeld_coefficient_mJ_per_K2_per_mol_of_atoms": 2.78, "density_g_per_cm3": 10.53, "volume_Å3_per_atom": 12.61, "magnetic_order": "ferrimagnetic", "kind_of_order_is_decided_in_this_method": true, "net_moment_μB_per_formula_unit": 2.11, "dimensions_of_bonding": 3, "is_polar": false, "nearest_neighbours_Å": {"Ni–Rh": 2.53, "Cr–Rh": 2.59}, "neighbours": {"Cr": "8 Rh (4 at 2.59 and 4 at 2.60 Å) and 4 Ni (2 at 2.63 and 2 at 2.67 Å) [cuboctahedron]", "Ni1": "8 Rh (4 at 2.57 and 4 at 2.60 Å), 2 Ni at 2.61 Å and 2 Cr at 2.67 Å [cuboctahedron]", "Ni2": "8 Rh (2 at 2.58, 4 at 2.59 and 2 at 2.64 Å), 2 Cr at 2.63 Å and 2 Ni at 2.67 Å [anticuboctahedron]", "Ni3": "8 Rh (2 at 2.53, 4 at 2.60 and 2 at 2.65 Å) and 4 Ni (2 at 2.61 and 2 at 2.67 Å) [anticuboctahedron]", "Rh1": "6 Ni (2 at 2.59 and 4 at 2.60 Å), 2 Cr at 2.60 Å and 4 Rh (2 at 2.65, 1 at 2.66 and 1 at 2.68 Å) [cuboctahedron]", "Rh2": "6 Ni at 2.53 to 2.65 Å, 2 Cr at 2.59 Å and 4 Rh (1 at 2.62, 2 at 2.65 and 1 at 2.72 Å) [anticuboctahedron]"}, "lowest_mixture_of_other_formulas": [{"formula": "CrRh3", "space_group": "Pm-3m", "share_of_atoms": 0.5, "formation_energy_eV_per_atom": -0.155, "structure_is_from": "the Materials Project"}, {"formula": "Ni4Rh", "space_group": "I4/m", "share_of_atoms": 0.469, "formation_energy_eV_per_atom": -0.002, "structure_is_from": "Alexandria"}, {"formula": "Rh", "share_of_atoms": 0.031}], "energy_above_that_mixture_meV_per_atom": 62}, "structure": {"cell": {"a": 8.47, "b": 5.343, "c": 4.459}, "sites": [["Cr", "2a", 0, 0, 0], ["Ni", "2b", 0, 0.5, 0], ["Ni", "2e", 0.25, 0, 0.3512], ["Ni", "2f", 0.25, 0.5, 0.3433], ["Rh", "4h", 0, 0.2507, 0.5], ["Rh", "4k", 0.25, 0.2545, 0.8587]], "relaxed_in": "r²SCAN", "before_relaxation": {"source": "a calculated one from the Alexandria database", "space_group": "Pmma", "cell": {"a": 8.513, "b": 5.385, "c": 4.478}, "sites": [["Cr", "2a", 0, 0, 0], ["Ni", "2b", 0, 0.5, 0], ["Ni", "2e", 0.25, 0, 0.3498], ["Ni", "2f", 0.25, 0.5, 0.3463], ["Rh", "4h", 0, 0.2477, 0.5], ["Rh", "4k", 0.25, 0.2531, 0.8599]]}}, "run_times": {"relaxation_and_ground_state": ["The learned potential PET-OMat, first guess at the structure, which DFT may not use (16 atoms): 14 s on 4 vCPUs (Intel Xeon).", "r²SCAN single point, with its SCF unconverged (16 atoms, 48 k-points, spin-polarised): 6.3 min on 4 vCPUs (Intel Xeon).", "r²SCAN single point, 9 runs (spin-polarised): from 69 s (16 atoms, 180 k-points, light settings) to 16 min (32 atoms, 96 k-points, light settings) on 16 vCPUs (Intel Xeon), summing to 45 min.", "r²SCAN relaxation, 2 runs (spin-polarised, 5 steps): 27 s (16 atoms, 180 k-points) and 2.5 min (32 atoms, 108 k-points) on 16 vCPUs (Intel Xeon).", "r²SCAN single point (16 atoms, 180 k-points, light settings): 27 s on 4 vCPUs (Intel Xeon).", "r²SCAN single point, 11 runs (spin-polarised): from 17 s (16 atoms, 192 k-points, light settings) to 2.8 min (64 atoms, 48 k-points, light settings) on 16 vCPUs (Intel Xeon), summing to 13 min.", "r²SCAN single point with band energies (16 atoms, 450 k-points, bands at 210 k-points, spin-polarised): 88 s on 16 vCPUs (Intel Xeon).", "Together these used 17 vCPU-hours."]}}